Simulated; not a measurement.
{"formula": "HgZnS2", "space_group": "P-4m2", "property": "point defect", "of": {"defect": "interstitial S"}, "method": {"name": "HSE06 supercell at one k-point, with the atoms held where r²SCAN left them after a search in PBEsol, and corrected for its size", "program": "VASP 6.6.1, with our DFT code for the band gap and the permittivities, and pydefect 0.10.1 for the correction"}, "notes": ["Charges from +4 to −2 were calculated, in a supercell of 48 atoms whose images lie 10.6 Å apart. There, at one mean-value k-point, away from Γ, VASP relaxed 25 defect structures with PBEsol, and then, with r²SCAN, the best at each charge that the defect held. A relaxation stops, often at its first step in the second functional, once it is predicted to gain under 4 meV more in the first or 8 meV in the second, and that gain is counted. One that runs out of steps may have up to 50 meV left. The size correction (after Kumagai and Oba) uses a static permittivity of 11.9 to 17.4 by axis.", "Each charge's spin was chosen at a k-point that splits degenerate levels, and in PBEsol unless another came close there, so a higher one may be the true one. Only its likeliest places were calculated, so a lower one may have been missed. Only the nearest neighbours are listed, so longer bonds may be left out."], "caution": "Some of these results are doubtful; see the notes after them.", "structure": {"cell": {"a": 3.963, "c": 5.744}, "sites": [["Hg", "1a", 0, 0, 0], ["Zn", "1c", 0.5, 0.5, 0.5], ["S", "2g", 0, 0.5, 0.28]], "relaxed_in": "r²SCAN", "starting_structure": "a calculated one from the Open Quantum Materials Database"}, "values": {"host_band_gap_eV": 1.54, "stable_charges": [2, 1, 0], "transition_levels": [{"charges": "+2/+1", "above_valence_band_eV": 0.09, "below_conduction_band_eV": 1.44}, {"charges": "+1/0", "above_valence_band_eV": 0.7, "below_conduction_band_eV": 0.84}]}, "ground_state": {"method": "r²SCAN", "program": "our DFT code", "energy_above_hull_meV_per_atom": 34, "magnetic_order": "none"}, "notes_on_the_results": {"notes": ["VASP then ran HSE06 on five of the defect's structures and on the perfect cell, with the atoms held. Those are the states that were stable in r²SCAN or might become so, and the hybrid hasn't tested any other charge. The valence-band top is the perfect cell's highest level, moved by r²SCAN's step from its k-point to the true top, and the gap of 1.5 eV is HSE06's by our DFT code. These values leave out spin–orbit coupling, which narrows the ground state's gap by 0.02 eV.", "As the Fermi level rises through the gap, the defect's charge goes from +2 to +1, then 0. (+2/+1) lies 0.09 eV above the valence-band top and 1.44 eV below the conduction-band bottom. (+1/0) lies 0.70 eV above the valence-band top and 0.84 eV below the conduction-band bottom. No negative state was found to be stable in the gap.", "Counting from the valence-band top, the study from r²SCAN's energies, in the same gap, has (+1/0) at 0.70 eV.", "At a charge of 0, it has 1 S at 2.10 Å and 1 Zn at 2.25 Å, and one S atom has moved 1.1 Å away from it. At a charge of +1, with one unpaired electron and 87% of the atoms' spin on two S, it has 1 S at 2.00 Å and 1 Zn at 2.32 Å, and one S atom has moved 1.1 Å away from it. At a charge of +2, it has 2 S at 2.07 to 2.11 Å, and one Hg atom has moved 0.9 Å away from it.", "That near the valence-band top, and at so high a charge, (+2/+1) may not lie in the gap at all, given the error of the correction for the cell's size.", "The remaining notes are on the crystal's structure and ground state.", "Learned potentials relaxed some other structures of this formula and put them higher, and DFT didn't calculate them, so one may still be lower.", "Without spin–orbit coupling, a narrow gap in r²SCAN of a compound of Sb, Te, Hg or Tl can be too wide as well as too narrow."], "on_the_method": {"known_error": "This sort of defect wasn't checked systematically, but donors' levels deeper than 0.1 eV were 0.3 eV from measured ones on average, and anion vacancies' 0.5 eV."}}, "run_times": {"this_property": ["Our DFT code, r²SCAN single point (4 atoms, 96 k-points): 6 s on 4 vCPUs (AMD EPYC).", "Our DFT code, HSE06 single point with band energies (4 atoms, 245 k-points, bands at 2 k-points): 23 s on 16 vCPUs (AMD EPYC).", "Our DFT code, r²SCAN single point with band energies (4 atoms, 216 k-points, bands at 4 k-points): 6 s on 4 vCPUs (AMD EPYC).", "Our DFT code, r²SCAN DFPT Γ-point phonons, permittivity and Born charges with their ground state (4 atoms, 256 k-points, 864-point k-mesh for the density and further k-points of its own for the field's response): 69 s on 4 vCPUs (AMD EPYC).", "pydefect, finite-size charge corrections, 31 runs: 2 to 3 s each on 4 vCPUs, summing to 69 s.", "Its runs, timed or not, include those on the perfect crystal, and the semilocal search for the defect's structures."]}}